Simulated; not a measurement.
{"material": "Ir(001) on LaGaO₃(010) (orthorhombic perovskite structure)", "family": "metal films on oxides and halides", "design": {"metal": "Ir(001)", "substrate": "LaGaO3(010)"}, "interface": "Ir(001) on LaGaO₃(010) (orthorhombic perovskite structure)", "metal_structure": "fcc", "model": "A clean film on a clean face, at 0 K. It is strained to a common cell with at least six of its atoms to a layer, and never to a smaller one or a multiple of that, even where the two lattices match, so it usually meets the face at many different sites. The work of adhesion is the work to part them, or twice the metal's surface energy if that is less. The contact angle follows from it by the Young–Dupré equation.", "method": "r²SCAN+rVV10 with PAW at 450 eV, in the DFT code. The learned potential PET-MAD searched for the face's reconstruction and the film's placing, and DFT relaxed the lowest that it found, with the ceramic's lower half held and the film's outer layers rigid. There is no dipole correction. The ceramic's surface energy is that of the lowest reconstruction that PET-MAD found in short searches of the face's smallest cell and of larger ones, by r²SCAN+rVV10, with its own PAW datasets and a smooth cutoff centred on 540 eV. It was relaxed on the slab's top, and the underside's share was taken off, so that the value is for a slab with it on both faces. A longer search might lower it. Each material's crystal, the ceramic's surface energy, the metal's and an insulator's band edges were calculated once beforehand, and aren't among this design's timed runs. The crystals and edges are from the DFT code, and a surface energy whose method isn't given above is from the DFT code.", "check_against_measurements": {"summary": "The work of adhesion was compared with published wetting, mostly read at second hand (Harding 1970, Ogino 1973, Li 1992, Gladkikh 2015, and others). Nearly all is of liquid drops, whose works were divided by 0.78, the median ratio of the liquids' measured tensions to the calculated surface energies. On 46 pairs, changes were 0.73 J/m² off, against 0.84 for predicting none, but changes of substrate alone were no better than predicting none, and Fe, Co and Ni on silica came out about 1 J/m² too low. So the least change is supported only for a change of metal. A single contact angle, fitted to all pairs, does better, at 0.60. Pairs that reacted in the laboratory were left out, though some are allowed here, such as Ti on MgO. The angle was not scored, and the height and the barrier are unchecked. Three pairs that were found later, on Y₂O₃ and BaTiO₃, were missed by 0.4 to 0.6 J/m², and leave those figures nearly as they are. Only 16 of the listed crystals were compared, so the rest are unchecked, as are films of Sb, Bi and compounds.", "properties": {"work of adhesion": {"bar": "missed, with an error in a change of 0.73 J/m² where at most 0.45 was allowed, and 73% of signs right where 80% were needed", "least_change_taken_as_resolved": "0.8 J/m²"}}, "failed": {"a work of adhesion's change between two substrates": "an error in a change of 0.68 J/m², against a bar of 0.45 and 0.60 for predicting no change"}}, "warnings": ["This face is polar, so half of its outermost plane was moved to the slab's other side. A real one may be compensated otherwise."], "caution": "Some of these results are doubtful; see the notes after them.", "work_of_adhesion_J_per_m2": null, "work_to_part_J_per_m2": null, "work_to_part_before_sides_relax_J_per_m2": null, "work_to_part_by_PET_MAD_J_per_m2": null, "given_back_as_sides_relax_J_per_m2": null, "contact_angle_degrees": null, "metal_surface_energy_J_per_m2": 3.55, "ceramic_surface_energy_mean_of_both_faces_J_per_m2": 1.6, "first_layer_above_highest_ceramic_atom_angstrom": 1.96, "first_layer_to_nearest_ceramic_atom": {"Ir–Ga": {"least_angstrom": 2.32, "mean_angstrom": 2.98, "film_atoms": 9, "film_atoms_near_the_least": 3, "near_means_within_angstrom": 0.35}, "Ir–O": {"least_angstrom": 2.05, "mean_angstrom": 2.72, "film_atoms": 9, "film_atoms_near_the_least": 4, "near_means_within_angstrom": 0.35}, "Ir–La": {"least_angstrom": 3.82, "mean_angstrom": 4.23, "film_atoms": 9, "film_atoms_near_the_least": 3, "near_means_within_angstrom": 0.35}}, "in_the_top_angstrom_of_a_cell_of_the_bare_face": "2 O and 1 Ga, for the reconstruction under the film", "area_angstrom2": 60.4, "film_principal_strains": [-0.0424, -0.047], "angle_as_laid_between_film_shortest_in_plane_bond_and_face_shortest_repeat_degrees": 44.9, "k_mesh": [3, 3, 1], "electron_barrier_with_HSE06_edges_eV": null, "ceramic_HSE06_gap_on_its_mesh_eV": 5.53, "barrier_range_over_the_middle_atoms_eV": null, "barrier_definition": "The bulk's HSE06 conduction edge, lined up on the electrostatic potential at the slab's middle atoms, less the slab's r²SCAN+rVV10 Fermi level. The range is the span of those atoms' line-ups. That span is between single sites of a thin, relaxed slab, and isn't the mean's error. In 173 test designs the innermost atoms alone moved the mean by at most about 0.25 eV.", "bulk_HSE06_and_r2SCAN_edges_seconds_on_16_CPUs": 175, "crystals": ["LaGaO₃ is indexed in Pnma, with a = 5.481 Å, b = 7.755 Å, c = 5.508 Å, as DFT relaxed it. It started from the Crystallography Open Database's entry 1526869, which PET-MAD relaxed first."], "structure_relaxed_by_PET_MAD": {"cell_angstrom": [[-5.508, 5.481, 0.0], [-5.508, -5.481, 0.0], [0.0, 0.0, 34.801]], "elements": ["Ga", "Ga", "O", "O", "O", "O", "La", "La", "La", "La", "O", "O", "O", "O", "O", "O", "O", "O", "Ga", "Ga", "Ga", "Ga", "O", "O", "O", "O", "La", "La", "La", "La", "O", "O", "O", "O", "O", "O", "O", "O", "Ga", "Ga", "Ga", "Ga", "O", "O", "O", "O", "La", "La", "La", "La", "O", "O", "O", "O", "O", "O", "O", "O", "Ga", "Ga", "Ga", "Ga", "O", "O", "O", "O", "La", "La", "La", "La", "O", "O", "O", "O", "O", "O", "O", "O", "Ga", "Ga", "Ir", "Ir", "Ir", "Ir", "Ir", "Ir", "Ir", "Ir", "Ir", "Ir", "Ir", "Ir", "Ir", "Ir", "Ir", "Ir", "Ir", "Ir", "Ir", "Ir", "Ir", "Ir", "Ir", "Ir", "Ir", "Ir", "Ir", "Ir", "Ir", "Ir", "Ir", "Ir", "Ir", "Ir", "Ir", "Ir"], "positions_angstrom": [[-3.056, 3.01, 5.793], [-3.056, -2.47, 5.793], [-4.305, 1.822, 6.017], [-4.305, -3.659, 6.017], [-8.134, -0.841, 5.5], [-2.626, -0.841, 5.5], [-2.765, 0.199, 7.557], [-8.273, 0.199, 7.557], [-5.513, 2.88, 7.788], [-5.513, -2.601, 7.788], [-5.872, -0.149, 7.71], [-0.364, -0.149, 7.71], [-7.824, -2.779, 7.572], [-7.824, 2.702, 7.572], [-9.407, -1.188, 9.303], [-3.9, -1.188, 9.303], [-4.266, 1.566, 9.35], [-4.266, -3.915, 9.35], [-8.252, -2.719, 9.644], [-2.745, -2.719, 9.644], [-5.502, -5.475, 9.578], [-5.502, 0.006, 9.578], [-1.515, 1.257, 9.857], [-7.022, 1.257, 9.857], [-6.719, -1.539, 9.954], [-6.719, 3.942, 9.954], [-8.227, -0.103, 11.526], [-2.72, -0.103, 11.526], [-5.526, -2.857, 11.596], [-5.526, 2.624, 11.596], [-5.131, 0.049, 11.536], [-10.639, 0.049, 11.536], [-3.13, 2.786, 11.57], [-3.13, -2.695, 11.57], [-6.764, -1.493, 13.217], [-6.764, 3.988, 13.217], [-1.498, 1.247, 13.217], [-7.005, 1.247, 13.217], [0.0, 0.0, 13.499], [-5.508, -0.0, 13.499], [-2.754, 2.74, 13.499], [-2.754, -2.74, 13.499], [-4.245, 1.49, 13.802], [-4.245, -4.009, 13.803], [-9.526, -1.261, 13.801], [-4.017, -1.258, 13.774], [-2.805, 0.118, 15.455], [-8.29, 0.093, 15.445], [-5.487, 2.851, 15.457], [-5.456, -2.616, 15.448], [-5.844, -0.065, 15.438], [-0.422, -0.067, 15.448], [-7.862, -2.792, 15.492], [-7.92, 2.715, 15.47], [-9.53, -1.234, 17.098], [-3.942, -1.183, 17.186], [-4.27, 1.531, 17.129], [-4.304, -4.019, 17.06], [-2.699, 2.735, 17.45], [-8.281, 2.688, 17.411], [-5.538, 5.48, 17.366], [-5.47, 0.0, 17.377], [-1.551, 1.142, 17.806], [-6.971, 1.207, 17.613], [-6.642, -1.514, 17.702], [-6.705, 3.934, 17.743], [-8.169, -0.016, 19.343], [-2.712, -0.45, 19.467], [-5.622, -2.904, 19.464], [-5.293, 2.666, 19.242], [-5.086, 0.208, 19.496], [-10.539, -0.022, 19.481], [-3.045, 3.014, 19.328], [-3.2, -2.874, 19.259], [-4.814, -1.79, 21.4], [-6.7, 3.736, 20.958], [-1.416, 1.181, 21.008], [-7.182, -0.259, 21.392], [-0.101, -0.182, 21.274], [-5.29, 0.04, 21.424], [-12.628, 1.619, 22.959], [-10.589, 3.29, 23.395], [-14.186, -0.341, 23.5], [-10.627, -0.315, 23.556], [-8.773, 1.523, 23.496], [-12.534, -2.29, 22.86], [-14.339, 3.323, 23.509], [-12.532, 5.138, 23.425], [-16.1, 1.517, 23.4], [-14.269, 1.492, 25.41], [-12.425, 3.302, 25.335], [-10.617, 5.151, 25.349], [-12.43, -0.322, 25.45], [-10.608, 1.522, 25.411], [-8.758, 3.34, 25.409], [-10.62, -2.157, 25.428], [-8.762, -0.327, 25.436], [-6.922, 1.522, 25.354], [-12.443, 1.501, 27.384], [-10.608, 3.328, 27.384], [-14.279, -0.326, 27.384], [-10.608, -0.326, 27.384], [-8.772, 1.501, 27.384], [-12.443, -2.153, 27.384], [-14.279, 3.328, 27.384], [-12.443, 5.155, 27.384], [-16.115, 1.501, 27.384], [-14.279, 1.501, 29.301], [-12.443, 3.328, 29.301], [-10.608, 5.155, 29.301], [-12.443, -0.326, 29.301], [-10.608, 1.501, 29.301], [-8.772, 3.328, 29.301], [-10.608, -2.153, 29.301], [-8.772, -0.326, 29.301], [-6.936, 1.501, 29.301]]}, "structure_relaxed_by_DFT": {"cell_angstrom": [[-5.508, 5.481, 0.0], [-5.508, -5.481, 0.0], [0.0, 0.0, 34.801]], "elements": ["Ga", "Ga", "O", "O", "O", "O", "La", "La", "La", "La", "O", "O", "O", "O", "O", "O", "O", "O", "Ga", "Ga", "Ga", "Ga", "O", "O", "O", "O", "La", "La", "La", "La", "O", "O", "O", "O", "O", "O", "O", "O", "Ga", "Ga", "Ga", "Ga", "O", "O", "O", "O", "La", "La", "La", "La", "O", "O", "O", "O", "O", "O", "O", "O", "Ga", "Ga", "Ga", "Ga", "O", "O", "O", "O", "La", "La", "La", "La", "O", "O", "O", "O", "O", "O", "O", "O", "Ga", "Ga", "Ir", "Ir", "Ir", "Ir", "Ir", "Ir", "Ir", "Ir", "Ir", "Ir", "Ir", "Ir", "Ir", "Ir", "Ir", "Ir", "Ir", "Ir", "Ir", "Ir", "Ir", "Ir", "Ir", "Ir", "Ir", "Ir", "Ir", "Ir", "Ir", "Ir", "Ir", "Ir", "Ir", "Ir", "Ir", "Ir"], "positions_angstrom": [[-3.056, 3.01, 5.793], [-3.056, -2.47, 5.793], [-4.305, 1.822, 6.017], [-4.305, -3.659, 6.017], [-8.134, -0.841, 5.5], [-2.626, -0.841, 5.5], [-2.765, 0.199, 7.557], [-8.273, 0.199, 7.557], [-5.513, 2.88, 7.788], [-5.513, -2.601, 7.788], [-5.872, -0.149, 7.71], [-0.364, -0.149, 7.71], [-7.824, -2.779, 7.572], [-7.824, 2.702, 7.572], [-9.407, -1.188, 9.303], [-3.9, -1.188, 9.303], [-4.266, 1.566, 9.35], [-4.266, -3.915, 9.35], [-8.252, -2.719, 9.644], [-2.745, -2.719, 9.644], [-5.502, -5.475, 9.578], [-5.502, 0.006, 9.578], [-1.515, 1.257, 9.857], [-7.022, 1.257, 9.857], [-6.719, -1.539, 9.954], [-6.719, 3.942, 9.954], [-8.227, -0.103, 11.526], [-2.72, -0.103, 11.526], [-5.526, -2.857, 11.596], [-5.526, 2.624, 11.596], [-5.131, 0.049, 11.536], [-10.639, 0.049, 11.536], [-3.13, 2.786, 11.57], [-3.13, -2.695, 11.57], [-6.764, -1.493, 13.217], [-6.764, 3.988, 13.217], [-1.498, 1.247, 13.217], [-7.005, 1.247, 13.217], [0.0, 0.0, 13.499], [-5.508, 0.0, 13.499], [-2.754, 2.74, 13.499], [-2.754, -2.74, 13.499], [-4.25, 1.498, 13.796], [-4.251, -4.001, 13.788], [-9.527, -1.256, 13.786], [-4.016, -1.251, 13.768], [-2.803, 0.12, 15.446], [-8.292, 0.088, 15.421], [-5.507, 2.853, 15.443], [-5.463, -2.621, 15.442], [-5.865, -0.064, 15.428], [-0.43, -0.062, 15.437], [-7.857, -2.769, 15.479], [-7.92, 2.719, 15.45], [-9.537, -1.224, 17.091], [-3.954, -1.183, 17.146], [-4.275, 1.541, 17.077], [-4.296, -4.027, 17.015], [-2.713, 2.733, 17.426], [-8.308, 2.691, 17.384], [-5.555, 5.498, 17.355], [-5.474, 0.008, 17.354], [-1.56, 1.161, 17.789], [-6.982, 1.217, 17.587], [-6.656, -1.504, 17.718], [-6.733, 3.937, 17.72], [-8.232, 0.008, 19.25], [-2.721, -0.491, 19.458], [-5.717, -2.858, 19.527], [-5.301, 2.686, 19.217], [-5.058, 0.254, 19.396], [-10.597, 0.001, 19.4], [-3.064, 2.999, 19.304], [-3.248, -2.888, 19.23], [-4.547, -1.632, 21.301], [-6.713, 3.72, 20.981], [-1.437, 1.174, 21.052], [-7.106, -0.51, 21.191], [-0.133, -0.196, 21.175], [-5.308, 0.097, 21.267], [-12.409, 1.505, 23.15], [-10.522, 3.282, 23.219], [-14.188, -0.34, 23.354], [-10.511, -0.352, 23.399], [-8.715, 1.492, 23.334], [-12.39, -2.198, 23.049], [-14.254, 3.283, 23.339], [-12.47, 5.114, 23.244], [-16.052, 1.495, 23.227], [-14.215, 1.472, 25.21], [-12.364, 3.294, 25.166], [-10.565, 5.14, 25.185], [-12.38, -0.343, 25.23], [-10.548, 1.499, 25.205], [-8.702, 3.321, 25.205], [-10.552, -2.178, 25.232], [-8.686, -0.347, 25.252], [-6.865, 1.503, 25.157], [-12.383, 1.482, 27.221], [-10.547, 3.309, 27.221], [-14.219, -0.345, 27.221], [-10.547, -0.345, 27.221], [-8.711, 1.482, 27.221], [-12.383, -2.172, 27.221], [-14.219, 3.309, 27.221], [-12.383, 5.136, 27.221], [-16.054, 1.482, 27.221], [-14.219, 1.482, 29.138], [-12.383, 3.309, 29.138], [-10.547, 5.136, 29.138], [-12.383, -0.345, 29.138], [-10.547, 1.482, 29.138], [-8.711, 3.309, 29.138], [-10.547, -2.172, 29.138], [-8.711, -0.345, 29.138], [-6.875, 1.482, 29.138]]}, "notes_on_the_results": {"warnings": ["The film wasn't laid on the reconstruction whose surface energy is given, but on a costlier one. On the lower one its height, its structure and any barrier could differ a good deal."], "why_null": "Values of work_of_adhesion_J_per_m2, work_to_part_J_per_m2, work_to_part_before_sides_relax_J_per_m2, work_to_part_by_PET_MAD_J_per_m2, given_back_as_sides_relax_J_per_m2, contact_angle_degrees, electron_barrier_with_HSE06_edges_eV and barrier_range_over_the_middle_atoms_eV that aren't known to be sound are left out."}, "run_times": ["search of a film's placings with PET-MAD (116 atoms): 181 s on 16 vCPUs (AMD EPYC).", "r²SCAN+rVV10 relaxation of a slab, 5 runs (36 to 116 atoms): 29 to 466 s each on 16 vCPUs (AMD EPYC, Intel Xeon).", "r²SCAN+rVV10 levels of a slab (116 atoms): 83 s on 16 vCPUs (AMD EPYC)."]}